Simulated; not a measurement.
{"formula": "ZrGaSi", "space_group": "Cmcm", "property": "electric field gradients and quadrupole couplings", "method": {"name": "r²SCAN", "program": "dft", "known_error": "In our tests on 74 crystals, 83 quadrupole couplings of various elements lay typically 10% from the measured ones, and within 25% four times in five, though small ones can be far off."}, "notes": ["The gradients are for atoms at rest. Vzz is the tensor's principal value of largest size. A coupling is the size of eQVzz/h, for the isotope's tabulated quadrupole moment Q (Stone, IAEA, INDC(NDS)-0833, 2021)."], "caution": "Some of these results are doubtful; see the notes after them.", "structure": {"cell": {"a": 3.815, "b": 14.714, "c": 3.729}, "sites": [["Zr", "4c", 0, 0.0954, 0.25], ["Ga", "4c", 0, 0.7512, 0.25], ["Si", "4c", 0, 0.443, 0.25]], "relaxed_in": "r²SCAN", "starting_structure": "a calculated one from the Alexandria database"}, "values": {"sites": {"Zr": {"Vzz_1e21_V_per_m2": 0.93, "asymmetry": 0.1, "isotope": "91Zr", "quadrupole_coupling_size_MHz": 3.96, "highest_NQR_line_MHz": 1.19}, "Ga": {"Vzz_1e21_V_per_m2": -3.31, "asymmetry": 0.22, "Vzz_axis": "along b", "isotope": "69Ga", "quadrupole_coupling_size_MHz": 13.7, "highest_NQR_line_MHz": 6.9}, "Si": {"Vzz_1e21_V_per_m2": 4.1, "asymmetry": 0.68}}}, "ground_state": {"method": "r²SCAN", "program": "dft", "energy_above_hull_meV_per_atom": 51, "magnetic_order": "none"}, "notes_on_the_results": {"notes": ["By Löwdin's projections, Ga's p orbital along the axis of Vzz holds 0.81 electrons, and the two across it 0.67 each on average. These counts move charge from anions to cations, so they compare only between sites with like neighbours, and to about 0.03 electron. In our tests an imbalance of under 0.2 electron followed the gradient poorly.", "At Zr and Si, a coarser mesh of k-points may change the gradient by up to a quarter, or by 0.04 × 10²¹ V/m² where it is small."]}, "run_times": {"this_property": ["r²SCAN single point with electric field gradients (6 atoms, 3,822 k-points): 14 s on 16 vCPUs (AMD EPYC).", "r²SCAN single point with electric field gradients (6 atoms, 1,728 k-points): 24 s on 4 vCPUs (AMD EPYC).", "r²SCAN single point (6 atoms, 880 k-points): 19 s on 4 vCPUs (AMD EPYC).", "Together these used 6.6 vCPU-minutes."]}}